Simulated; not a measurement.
{"material": "amorphous SiO₂/largely crystalline HfO₂ with an oxide layer of 50% Bi and 50% Rb", "family": "dipole layers between amorphous silica and largely crystalline hafnia", "design": {"dopant": "Rb", "codopant": "Bi", "share": 50}, "added_cations_1e14_per_cm2": {"Bi": 3.63, "Rb": 3.63}, "method": "Learned potentials made this structure. NEP89 quenched the two films, and PET-MAD relaxed them, and then, with every mass set to 25 u, melted the middle of the stack at 5000 K, held it at 3200 K for 4.5 ps, cooled it to 1400 K in 9 ps and then to 100 K, and relaxed it. r²SCAN at 500 eV (PAW, Γ point, dipole correction) then relaxed it for up to 12 steps, towards 0.12 eV/Å. Atoms tagged 0 stayed where the potentials put them, and those tagged 2 moved as one body. The undoped stacks' and crystalline oxides' values were calculated beforehand in the DFT code, with the same PAW files. A threshold shift is the vacuum step of a blank, which is the same stack with a layer of HfO₂, less this stack's.", "check_against_measurements": "This method missed its check: for six elements, differences between mean shifts were 0.32 V off, where 0.25 was allowed and predicting no change gives 0.44. That supports a large change's direction, and not its size. The other quantities are unchecked. No measured shift was compared for Bi. No measured shift was compared for Rb.", "limits": "There is no silicon channel, gate metal or fixed charge, and the layer was put at the interface by hand. The potentials have no explicit long-range electrostatics. PET-MAD's energies favour large dipoles more than r²SCAN's do, so it probably exaggerates differences between layers. The slab's free faces can set its gap. The melt's height is fixed by an assumed volume for each oxide, which the added thickness mostly repeats.", "note": "This is one small glass. Its step scatters from glass to glass by 0.6 to 1.2 V, depending on the layer, so only the mean of many is a prediction. A state's shares are as the DFT code divides it among the atoms, and another division would give other shares.", "zero_of_the_shifts": "The blank only adds HfO₂ to HfO₂, which should shift nothing, yet its vacuum step lies 0.26 ± 0.05 V from that of the stack with no layer, for an unknown cause. So the zero of these shifts is unsure by about that much, and those from the blank were mostly more negative than the measured ones.", "threshold_shift_of_all_cells_V": {"mean": -1.422, "standard_error": 0.084, "cells": 125, "mean_from_the_stack_with_no_layer": -1.171}, "r2SCAN": {"vacuum_step_hafnia_less_silica_eV": 2.433, "slab_gap_eV": 1.813, "highest_filled_state_shares": {"Si": 0.0, "O": 0.83, "Hf": 0.03, "Rb": 0.0, "Bi": 0.14}, "lowest_empty_state_shares": {"Si": 0.27, "O": 0.7, "Hf": 0.0, "Rb": 0.02, "Bi": 0.0}, "threshold_shift_V": -3.837, "largest_force_left_eV_per_angstrom": 0.111, "dopants": {"Bi": {"effective_coordination_number": 3.87, "oxygen_bond_angstrom": 2.181, "share_of_its_oxygens_on_Si": 0.07, "share_of_its_oxygens_on_Hf": 0.86}, "Rb": {"effective_coordination_number": 5.11, "oxygen_bond_angstrom": 2.85, "share_of_its_oxygens_on_Si": 0.53, "share_of_its_oxygens_on_Hf": 0.41}}, "Si_O_Si_bridges": 48, "oxygens_on_one_Si": 1, "O_O_bonds": 0}, "structure_from_the_learned_potentials": {"cell_angstrom": [10.5, 10.5, 29.0], "elements": "Si O Si O O Si Si O Si O O O O Si O Si O O O O Si O Si O O Si Si Si O O O O Si O O Si O O O Si O O O Si O Si O O O O O O O Si Si O O O O O O O Si Si Si O Si O O Si O O O Hf O O O Hf Hf O Hf O O O O O O O O O O Hf O O O Hf O O O Hf O O O O O Hf O O O Hf O Hf O Hf Hf O Hf O O O O O Hf Hf O Hf Hf O O O Hf O Hf Hf O O Hf O O O Hf O Hf Hf O Rb Rb O O Bi O O O Rb O Rb O Bi Bi Bi", "tags": "0000110001101111111110100001111010101101010011010100110011100000000011001221112122121221222111111121221122212212212212111222111122122112212221111111111111111111", "positions_angstrom": [[4.75, 7.036, 8.393], [2.42, 5.132, 5.647], [0.911, 1.338, 5.912], [9.968, 1.146, 5.143], [8.283, 0.558, 11.705], [7.338, 5.607, 9.135], [4.015, 5.354, 6.025], [6.361, 6.863, 8.603], [9.177, 10.267, 5.576], [10.33, 8.249, 9.65], [5.639, 0.509, 11.561], [8.077, 5.046, 7.746], [0.409, 4.031, 10.031], [4.217, 0.692, 10.769], [6.303, 4.532, 9.825], [0.27, 8.248, 11.247], [2.987, 4.389, 9.989], [9.955, 7.112, 11.932], [4.532, 0.82, 9.18], [2.217, 8.773, 8.971], [1.627, 4.661, 9.148], [4.184, 5.686, 7.634], [2.996, 8.455, 10.344], [8.884, 2.545, 7.858], [4.571, 6.675, 5.237], [6.017, 2.934, 6.0], [1.333, 4.062, 6.241], [6.976, 1.308, 11.118], [1.871, 7.865, 11.369], [8.302, 6.846, 13.536], [3.468, 9.813, 11.055], [9.097, 10.41, 7.216], [0.275, 3.704, 11.63], [2.568, 8.235, 5.256], [3.384, 1.986, 11.245], [8.727, 3.839, 6.885], [6.32, 9.071, 17.987], [7.061, 1.196, 9.488], [7.56, 3.459, 5.796], [8.623, 6.016, 12.125], [10.188, 4.301, 6.248], [6.864, 2.781, 11.672], [1.618, 2.688, 5.406], [0.97, 7.788, 8.609], [1.341, 6.232, 8.85], [9.858, 0.699, 11.247], [4.386, 8.223, 7.333], [10.449, 2.089, 11.81], [6.209, 0.022, 7.252], [0.044, 9.81, 11.755], [0.701, 8.116, 7.074], [10.209, 9.089, 5.056], [9.834, 0.707, 9.633], [3.21, 3.608, 11.386], [6.171, 10.5, 5.622], [0.667, 1.459, 7.512], [8.294, 6.167, 10.329], [4.622, 4.185, 11.967], [4.184, 7.431, 9.889], [5.818, 1.536, 5.161], [7.659, 10.104, 5.046], [1.819, 3.884, 7.762], [4.148, 8.184, 5.71], [5.887, 1.155, 8.362], [1.2, 8.951, 5.77], [4.926, 4.071, 5.608], [9.696, 1.158, 8.102], [5.078, 9.391, 5.121], [9.624, 4.615, 12.28], [6.189, 4.243, 11.436], [1.77, 10.483, 5.782], [5.759, 2.565, 7.571], [6.528, 2.786, 18.152], [4.286, 2.491, 23.529], [0.286, 9.495, 21.941], [8.013, 4.216, 16.324], [1.389, 9.575, 18.371], [5.347, 9.463, 19.85], [6.952, 7.741, 22.427], [1.369, 0.766, 20.37], [4.289, 5.99, 23.528], [3.143, 0.742, 23.951], [6.626, 5.958, 18.278], [5.585, 7.739, 23.899], [1.58, 2.462, 18.37], [0.288, 5.993, 21.941], [5.537, 9.494, 21.943], [9.401, 7.72, 20.026], [0.334, 4.241, 23.896], [8.062, 2.491, 22.138], [8.065, 5.991, 22.136], [2.718, 4.352, 18.39], [6.7, 7.769, 20.241], [9.377, 2.75, 18.055], [3.357, 3.909, 16.525], [5.281, 5.978, 19.787], [9.388, 4.222, 20.061], [4.163, 1.954, 18.132], [8.393, 4.241, 23.949], [0.046, 5.985, 19.807], [5.534, 2.492, 21.942], [3.145, 7.742, 23.95], [9.464, 0.816, 19.762], [1.421, 7.728, 20.251], [0.283, 2.49, 21.938], [9.538, 2.49, 23.526], [3.142, 4.242, 23.954], [4.171, 4.127, 19.806], [5.584, 4.24, 23.898], [9.541, 9.49, 23.529], [6.632, 0.69, 20.186], [9.538, 5.99, 23.526], [0.336, 0.742, 23.898], [7.943, 4.338, 18.536], [1.701, 4.241, 22.425], [2.815, 9.492, 22.139], [2.671, 0.707, 18.846], [5.537, 5.991, 21.941], [9.186, 5.964, 18.263], [9.157, 9.325, 18.151], [1.439, 4.276, 20.25], [8.395, 0.743, 23.953], [4.288, 9.491, 23.528], [6.951, 0.741, 22.428], [8.122, 7.599, 16.346], [10.464, 9.469, 19.806], [7.973, 7.645, 18.43], [6.681, 4.23, 20.283], [2.812, 2.492, 22.14], [2.816, 5.99, 22.139], [5.362, 2.408, 19.831], [5.585, 0.743, 23.9], [1.701, 0.74, 22.424], [2.705, 7.729, 18.559], [3.032, 8.121, 16.535], [8.063, 9.492, 22.145], [1.703, 7.741, 22.425], [3.896, 9.595, 18.372], [8.394, 7.738, 23.953], [0.336, 7.742, 23.897], [6.951, 4.241, 22.425], [3.915, 6.078, 18.255], [4.8, 9.095, 16.493], [0.107, 2.567, 19.808], [5.566, 7.927, 15.094], [3.314, 6.044, 14.78], [7.763, 8.935, 9.395], [7.057, 5.247, 12.29], [1.827, 3.872, 12.243], [7.051, 6.287, 15.214], [4.866, 0.422, 15.798], [4.087, 0.738, 20.283], [4.159, 7.752, 20.06], [0.181, 8.695, 15.923], [1.413, 5.996, 18.238], [7.46, 9.783, 14.247], [8.788, 1.138, 15.878], [8.059, 0.702, 18.067], [9.653, 2.997, 15.967], [5.067, 2.563, 16.343]]}, "structure_after_r2SCAN": {"cell_angstrom": [10.5, 10.5, 29.0], "elements": "Si O Si O O Si Si O Si O O O O Si O Si O O O O Si O Si O O Si Si Si O O O O Si O O Si O O O Si O O O Si O Si O O O O O O O Si Si O O O O O O O Si Si Si O Si O O Si O O O Hf O O O Hf Hf O Hf O O O O O O O O O O Hf O O O Hf O O O Hf O O O O O Hf O O O Hf O Hf O Hf Hf O Hf O O O O O Hf Hf O Hf Hf O O O Hf O Hf Hf O O Hf O O O Hf O Hf Hf O Rb Rb O O Bi O O O Rb O Rb O Bi Bi Bi", "tags": "0000110001101111111110100001111010101101010011010100110011100000000011001221112122121221222111111121221122212212212212111222111122122112212221111111111111111111", "positions_angstrom": [[4.75, 7.036, 8.393], [2.42, 5.132, 5.647], [0.911, 1.338, 5.912], [9.968, 1.146, 5.143], [8.278, 0.546, 11.689], [7.334, 5.596, 9.133], [4.015, 5.354, 6.025], [6.361, 6.863, 8.603], [9.177, 10.267, 5.576], [10.329, 8.265, 9.628], [5.625, 0.534, 11.542], [8.077, 5.046, 7.746], [0.408, 4.009, 10.01], [4.205, 0.694, 10.756], [6.278, 4.522, 9.779], [0.267, 8.238, 11.236], [2.985, 4.413, 9.976], [9.945, 7.1, 11.882], [4.53, 0.805, 9.159], [2.229, 8.762, 8.951], [1.62, 4.662, 9.153], [4.184, 5.686, 7.634], [2.992, 8.45, 10.34], [8.884, 2.545, 7.858], [4.571, 6.675, 5.237], [6.017, 2.934, 6.0], [1.333, 4.062, 6.241], [6.976, 1.313, 11.123], [1.863, 7.845, 11.333], [8.325, 6.75, 13.53], [3.471, 9.806, 11.036], [9.097, 10.41, 7.216], [0.274, 3.685, 11.619], [2.568, 8.235, 5.256], [3.35, 1.986, 11.18], [8.727, 3.839, 6.885], [6.317, 8.859, 17.812], [7.06, 1.185, 9.481], [7.56, 3.459, 5.796], [8.628, 5.984, 12.128], [10.188, 4.301, 6.248], [6.892, 2.8, 11.625], [1.618, 2.688, 5.406], [0.97, 7.788, 8.609], [1.327, 6.224, 8.813], [9.854, 0.691, 11.252], [4.386, 8.223, 7.333], [10.46, 2.074, 11.79], [6.209, 0.022, 7.252], [0.052, 9.803, 11.724], [0.701, 8.116, 7.074], [10.209, 9.089, 5.056], [9.822, 0.711, 9.627], [3.2, 3.604, 11.367], [6.171, 10.5, 5.622], [0.667, 1.459, 7.512], [8.316, 6.142, 10.283], [4.622, 4.151, 11.924], [4.179, 7.425, 9.877], [5.818, 1.536, 5.161], [7.659, 10.104, 5.046], [1.819, 3.884, 7.762], [4.148, 8.184, 5.71], [5.887, 1.155, 8.362], [1.2, 8.951, 5.77], [4.926, 4.071, 5.608], [9.696, 1.158, 8.102], [5.078, 9.391, 5.121], [9.608, 4.582, 12.232], [6.18, 4.242, 11.401], [1.77, 10.483, 5.782], [5.759, 2.565, 7.571], [6.533, 2.581, 17.957], [4.286, 2.259, 23.35], [0.286, 9.263, 21.761], [8.078, 4.002, 16.137], [1.386, 9.35, 18.2], [5.334, 9.229, 19.681], [6.952, 7.509, 22.247], [1.362, 0.534, 20.184], [4.288, 5.758, 23.348], [3.143, 0.51, 23.771], [6.623, 5.734, 18.064], [5.585, 7.507, 23.719], [1.596, 2.226, 18.187], [0.288, 5.761, 21.761], [5.536, 9.262, 21.763], [9.4, 7.498, 19.887], [0.333, 4.009, 23.716], [8.062, 2.259, 21.958], [8.064, 5.759, 21.956], [2.699, 4.13, 18.224], [6.692, 7.53, 20.054], [9.387, 2.515, 17.884], [3.36, 3.635, 16.362], [5.283, 5.741, 19.599], [9.391, 3.987, 19.895], [4.218, 1.648, 17.934], [8.392, 4.009, 23.769], [0.049, 5.759, 19.642], [5.533, 2.26, 21.762], [3.144, 7.51, 23.77], [9.446, 0.602, 19.609], [1.418, 7.5, 20.06], [0.283, 2.258, 21.758], [9.538, 2.258, 23.346], [3.142, 4.01, 23.774], [4.17, 3.88, 19.596], [5.584, 4.008, 23.719], [9.54, 9.258, 23.349], [6.649, 0.457, 19.948], [9.537, 5.758, 23.346], [0.336, 0.51, 23.718], [7.956, 4.116, 18.375], [1.701, 4.009, 22.245], [2.814, 9.26, 21.959], [2.674, 0.472, 18.675], [5.536, 5.759, 21.762], [9.179, 5.75, 18.115], [9.147, 9.115, 18.015], [1.446, 4.052, 20.049], [8.394, 0.511, 23.774], [4.288, 9.259, 23.348], [6.951, 0.509, 22.248], [8.155, 7.409, 16.224], [10.474, 9.246, 19.652], [7.979, 7.431, 18.318], [6.678, 4.01, 20.088], [2.811, 2.26, 21.96], [2.815, 5.758, 21.959], [5.361, 2.176, 19.651], [5.584, 0.511, 23.72], [1.7, 0.508, 22.244], [2.699, 7.498, 18.393], [3.002, 7.94, 16.35], [8.063, 9.26, 21.965], [1.703, 7.509, 22.245], [3.893, 9.359, 18.203], [8.394, 7.506, 23.773], [0.335, 7.51, 23.717], [6.95, 4.009, 22.245], [3.912, 5.845, 18.057], [4.78, 8.902, 16.338], [0.118, 2.336, 19.644], [5.567, 7.68, 14.993], [3.298, 5.839, 14.803], [7.709, 8.894, 9.659], [7.029, 5.281, 12.206], [1.82, 3.867, 12.213], [7.053, 6.07, 15.211], [4.877, 0.189, 15.555], [4.085, 0.512, 20.116], [4.156, 7.513, 19.871], [0.196, 8.568, 15.788], [1.406, 5.769, 18.044], [7.521, 9.555, 14.301], [8.938, 0.936, 15.605], [8.051, 0.49, 17.946], [9.736, 2.79, 15.822], [5.081, 2.336, 16.176]]}, "run_times": ["melt and quench of 2 cells with the learned potential PET-MAD, 64 runs (160 atoms): 1,852 to 6,949 s each on 4 vCPUs (AMD EPYC, Intel Xeon).", "r²SCAN relaxation, 125 runs (160 atoms): 99 to 931 s each on 16 vCPUs (AMD EPYC, Intel Xeon).", "HSE06 single point, 3 runs (160 atoms): 389 to 431 s each on 16 vCPUs (AMD EPYC)."]}